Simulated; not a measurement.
{"formula": "Ag2GaSe3", "space_group": "Cc", "property": "band gap", "method": {"name": "HSE06, without phonons or spin–orbit coupling", "program": "dft", "known_error": "In our tests HSE06 closed several narrow gaps, of up to 0.3 eV, and an optical one of 0.75 eV. A zero can also be false where the real crystal has a lower symmetry."}, "notes": ["The calculation keeps the crystal's symmetry, so it could miss a gap that needs orbitals or charges to order, or atoms to pair."], "values": {"band_gap_eV": 0.0}, "structure": {"cell": {"a": 7.084, "b": 12.651, "c": 6.962, "beta": 107.54}, "sites": [["Ag", "4a", -0.0056, 0.0886, -0.0032], ["Ag", "4a", 0, 0.2545, 0.5], ["Ga", "4a", 0.0125, 0.4206, 0.0111], ["Se", "4a", 0.3653, 0.4171, 0.1116], ["Se", "4a", 0.3824, 0.2365, 0.6136], ["Se", "4a", 0.3848, 0.0741, 0.1435]], "relaxed_in": "r²SCAN+rVV10", "starting_structure": "a calculated one from the Open Quantum Materials Database"}, "ground_state": {"method": "r²SCAN+rVV10", "program": "dft", "energy_above_hull_meV_per_atom": 70, "band_gap_eV": 0.0, "magnetic_order": "none"}, "run_times": {"this_property": ["HSE06 single point with band energies (12 atoms, 4×4×4 k-mesh, bands at 5 k-points): 5.1 min on 16 vCPUs (AMD EPYC).", "HSE06 single point (12 atoms, 4×4×4 k-mesh): 5.1 min on 16 vCPUs (AMD EPYC).", "Together these used 2.7 vCPU-hours."]}}